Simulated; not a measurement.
{"formula": "SrGdAgS3", "space_group": "C2/m", "property": "effective masses", "method": {"name": "r²SCAN without spin–orbit coupling or phonons, as the bare bands' conductivity masses, averaged over each edge's carriers at 300 K", "program": "The DFT code and BoltzTraP2 26.3.1", "known_error": "We have no test on magnets, whose masses depend strongly on the functional."}, "notes": ["A carrier's mass is the harmonic mean over directions.", "The distance to the next band is the least at one k-point, among the states within 0.1 eV of the edge.", "Spin–orbit coupling on its heavy atoms can change the masses markedly.", "The moments are held in their order, which a real crystal may have lost at 300 K. Another order, even of nearly the same energy, can halve or double a heavy mass.", "Coordinates of k are in the reciprocal axes of the conventional cell.", "The remaining notes are on the crystal's structure and ground state.", "The gap in r²SCAN is typically 20 to 30% too narrow, by our tests.", "r²SCAN can choose the wrong magnetic order, or give one to a crystal that really has none."], "structure": {"cell": {"a": 17.426, "b": 3.998, "c": 8.376, "beta": 103.72}, "sites": [["Ag", "4i", 0.021, 0, 0.7112], ["Sr", "4i", 0.3673, 0, 0.9294], ["Gd", "4i", 0.3356, 0, 0.4124], ["S", "2a", 0, 0, 0], ["S", "2d", 0, 0.5, 0.5], ["S", "4i", 0.172, 0, 0.3599], ["S", "4i", 0.1797, 0, 0.8221]], "relaxed_in": "r²SCAN", "starting_structure": "a calculated one from the Open Quantum Materials Database"}, "values": {"electron_mass_mₑ": 0.48, "electron_masses_by_direction_mₑ": {"along b": 0.35, "along c": 0.39, "normal to the bc plane": 1.2}, "electron_density_of_states_mass_mₑ": 0.53, "effective_density_of_conduction_states_at_300_K_per_cm3": 9.8e+18, "conduction_bottom_at": "zone-boundary point k = (1, 0, 0)", "distance_to_the_next_conduction_band_of_its_spin_eV": 0.66, "hole_mass_mₑ": 0.69, "hole_masses_by_direction_mₑ": {"along b": 0.35, "along c": 0.69, "normal to the bc plane": 47}, "hole_density_of_states_mass_mₑ": 1.4, "effective_density_of_valence_states_at_300_K_per_cm3": 4.1e+19, "valence_top_at": "Γ", "distance_to_the_next_valence_band_of_its_spin_eV": 0.52}, "ground_state": {"method": "r²SCAN", "program": "dft", "energy_above_hull_meV_per_atom": 0, "magnetic_order": "antiferromagnetic"}, "run_times": {"this_property": ["r²SCAN single point with band energies, 6 runs (12 atoms, 160 k-points, spin-polarised): from 56 s (bands at 60 k-points) to 1.8 min (bands at 320 k-points) on 16 vCPUs (Intel Xeon), summing to 8.0 min.", "BoltzTraP2, band interpolation and Boltzmann transport (12 atoms, 6 bands, 574 irreducible k-points): 28 s on 4 vCPUs (AMD EPYC).", "Together these used 2.2 vCPU-hours."]}}